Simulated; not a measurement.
{"formula": "CaPd5Bi2", "space_group": "I4/mmm", "property": "orbital make-up of the electronic states", "method": {"name": "r²SCAN, with Löwdin's projections of the states", "program": "our DFT code", "known_error": "In our tests on 61 crystals, our DFT code and VASP agreed within 0.05 eV on a centre and 1 point on a share nine times in ten, but another choice of orbitals often changes a share by 10 to 60% of itself, and typically moves a centre by 0.1 eV, or by 0.3 for an early metal's d and 0.7 for a metal's p."}, "notes": ["Our DFT code projects the states on free atoms' orbitals, made orthogonal by Löwdin's method, and our own script averages over energy, so counts and shares are approximate.", "A shell's centre is the mean energy of the middle 80% of its filled states, over all its element's atoms, and its marks are the means around their 10% and 90% points. Its count includes its share of the bonds, so a formally empty shell has one too.", "Energies are from the Fermi level, and states are counted down to −12 eV, or −17 for Bi 6s and Bi 6p. A shell may have gaps between its marks, so its centre is a mean and needn't be a level. Weight in a distant band can pull a mark far out, and the centre too.", "Densities of states are of both spins, and are converged to about 5%, except beside narrow peaks and in dips. Those at the Fermi level are averaged over about 0.1 eV, so beside a steep edge they take in its tail.", "The rest of the states lies in shells that aren't named, such as most elements' outer s, or in no orbital, as between the atoms. Most metals' empty p shells aren't projected on, so their neighbours' counts and shares take in part of that weight.", "The empty d shell of Ca is projected on for the shares, and not for the counts.", "The d shell of Ca is wide enough to take in part of the neighbours' states, so its weight at the Fermi level can be too high.", "These states are calculated without spin–orbit coupling, which would split Bi 6p."], "values": {"filled_shells": {"Pd 4d": {"electrons_per_atom": 9.5, "centre_eV": -2.63, "lower_mark_eV": -4.1, "upper_mark_eV": -1.3}, "Bi 6s": {"electrons_per_atom": 1.8, "centre_eV": -10.94, "lower_mark_eV": -12.5, "upper_mark_eV": -2.7}, "Bi 6p": {"electrons_per_atom": 3.1, "centre_eV": -3.74, "lower_mark_eV": -5.6, "upper_mark_eV": -0.7}}, "states_at_the_fermi_level_per_eV_per_atom": 0.45, "mean_states_per_eV_per_atom_in_ranges_from_the_fermi_level": {"−1.5 to 0 eV": 0.72, "−0.3 to 0 eV": 0.41, "0 to 0.3 eV": 0.49, "0 to 1.5 eV": 0.35}, "shares_at_the_fermi_level_percent": {"Pd 4d": 42, "Bi 6p": 28, "Ca 3d": 6, "Bi 6s": 2, "the rest": 21}, "states_at_the_fermi_level_per_eV_per_atom_of_its_element": {"Ca 3d": 0.22, "Pd 4d": 0.3, "Bi 6s": 0.043, "Bi 6p": 0.5}}, "structure": {"cell": {"a": 5.061, "c": 12.023}, "sites": [["Ca", "2a", 0, 0, 0], ["Pd", "2b", 0, 0, 0.5], ["Pd", "8g", 0, 0.5, 0.1224], ["Bi", "4e", 0, 0, 0.2707]], "relaxed_in": "r²SCAN", "starting_structure": "a calculated one from the Alexandria database"}, "ground_state": {"method": "r²SCAN", "program": "our DFT code", "energy_above_hull_meV_per_atom": 83, "magnetic_order": "none"}, "notes_on_the_results": {"notes": ["Within 1.5 eV of the Fermi level the density of states, per eV and atom and averaged over about 0.1 eV, is highest (1.71) at the lower end of that range. Within 1.5 eV of the Fermi level it is lowest (0.25) at the upper end of that range."]}, "run_times": {"this_property": ["Our DFT code, r²SCAN single point with density of states, 2 runs (8 atoms, 8×8×8 k-mesh, 14×14×14 k-mesh for the density of states): 24 to 26 s each on 16 vCPUs (Intel Xeon).", "Of these, the runs added for the analysis of the shells (methods run: r²SCAN) used 6.9 vCPU-minutes.", "Of these, the runs added for the analysis of the Fermi level (methods run: r²SCAN) used 6.4 vCPU-minutes.", "A calculation may also rest on runs that weren't added for it."]}}